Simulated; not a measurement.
{"formula": "VRuRhGe", "space_group": "I-4m2", "property": "Bader charges", "method": {"name": "r²SCAN, with Bader's analysis of the density", "program": "our DFT code", "known_error": "In our tests on over 100 crystals, our DFT code's and VASP's mean charges of an element differed by 0.01 e in the median, and by about 0.3 e at most, in perchlorates, where our DFT code's match a calculation with all the electrons."}, "notes": ["A Bader charge is not an oxidation state: in a salt it's usually smaller, and in an alloy it also counts how the atoms share the space.", "Our own script averages the atoms' charges, and gives any maximum of the density on a bond between two like atoms of a non-metal or metalloid to those atoms.", "Electrons between the atoms, as in an electride, count as an atom's unless the density has a maximum there."], "caution": "The crystal's structure or ground state is in some doubt; see the notes after the results.", "values": {"mean_charges_e": {"V": 1.2, "Ru": -0.6, "Rh": -0.7, "Ge": 0.1}, "mean_basin_volumes_Å3": {"V": 9.3, "Ru": 16.0, "Rh": 15.8, "Ge": 13.2}}, "structure": {"cell": {"a": 3.971, "c": 6.885}, "sites": [["V", "2a", 0, 0, 0], ["Ru", "2c", 0, 0.5, 0.25], ["Rh", "2d", 0, 0.5, 0.75], ["Ge", "2b", 0, 0, 0.5]], "relaxed_in": "r²SCAN", "starting_structure": "a calculated one from the Alexandria database"}, "ground_state": {"method": "r²SCAN", "program": "our DFT code", "energy_above_hull_meV_per_atom": 51, "magnetic_order": "ferromagnetic"}, "notes_on_the_results": {"notes": ["The remaining notes are on the crystal's structure and ground state.", "DFT often gives a metal weak moments that the real one lacks, so this one's may not be real.", "In its magnetic order, a distortion shifts atoms by up to 0.10 Å, which is averaged out in the structure that is given."]}, "run_times": {"this_property": ["Our DFT code, r²SCAN single point with Bader charges (8 atoms, 1,944 k-points, spin-polarised): 1.7 min on 16 vCPUs (AMD EPYC)."]}}